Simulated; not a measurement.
{"series": "On MgCl₂(10-14), one Mg atom takes one tfac after another", "what_changes": "their number", "about": "These values are gathered from the members' own records, and the series may have further members that aren't given here. A pair of members is compared in the methods that have both. The methods disagree on it if two put it in opposite orders, each by more than any stated margin, and it's otherwise too close to tell if one is within that margin. Signs are counted likewise. A percentage is null where the mean size is within the margin. Agreement between methods doesn't show that they're right.", "quantities": [{"quantity": "the energy to take up the last ligand from its acid, in eV", "methods_and_checks": ["A model of a step in thermal atomic layer etching. Materials and reagents are varied systematically, so this pair needn't be a known or workable etch. Each value is the energy of its equation's right side less the left, so a large positive one is a very unfavourable step. What isn't in square brackets is a gas. Each gas is the one written molecule, though some would condense or form dimers, as those of Al and Ga do strongly. Plane-wave PAW DFT, with no zero-point terms. Learned potentials proposed the structures, r²SCAN+rVV10 converged them, and any other method is a single point on those. RPBE has no dispersion term, so can put a state that dispersion binds, as it does a large adsorbed molecule, far too high. This sort missed our check against the temperatures at which chlorosilanes and TiCl₄ begin to etch fluoride powders, which tests only an order. Over 17 cases, the energy of an atom's whole removal from one flat face in r²SCAN+rVV10 put 28 of 38 like pairs (74%) in the measured order, where the mark was 75% and chance gives 50%. Those cases rest on seven slabs, and no other ligand or sort of surface was tested. With two or more ligands on the atom, one search alone can miss a far lower form. "], "members": [{"member": "1", "note": "[surface] + Htfac → [Mg with 1 tfac] + HCl. tfac is trifluoroacetylacetonate.", "r²SCAN+rVV10": -0.11, "HSE06-D3(BJ)": -0.05, "rev-vdW-DF2": -0.06, "RPBE": 0.42, "ωB97M-V": -0.2}, {"member": "2", "note": "[Mg with 1 tfac] + Htfac → [Mg with 2 tfac] + HCl. tfac is trifluoroacetylacetonate.", "r²SCAN+rVV10": -0.23, "HSE06-D3(BJ)": -0.04, "rev-vdW-DF2": -0.13, "RPBE": 0.73, "ωB97M-V": -0.3}], "agreement": {"margin": 0.03, "all methods but RPBE": {"on_each_member's_sign": {"agree": 2, "disagree": 0}, "on_each_pair's_order": {"agree": 0, "disagree": 0, "too_close_to_tell": 1}}, "all methods": {"on_each_member's_sign": {"agree": 0, "disagree": 2}, "on_each_pair's_order": {"agree": 0, "disagree": 1}}, "HSE06-D3(BJ) against r²SCAN+rVV10": {"on_each_member's_sign": {"agree": 2, "disagree": 0}, "on_each_pair's_order": {"agree": 0, "disagree": 0, "too_close_to_tell": 1}, "mean_difference": 0.125, "mean_absolute_difference_as_percent_of_the_mean_size": 73.5, "mean_absolute_difference_in_changes_between_members_as_percent_of_their_mean_size": 108.3}, "rev-vdW-DF2 against r²SCAN+rVV10": {"on_each_member's_sign": {"agree": 2, "disagree": 0}, "on_each_pair's_order": {"agree": 1, "disagree": 0}, "mean_difference": 0.075, "mean_absolute_difference_as_percent_of_the_mean_size": 44.1, "mean_absolute_difference_in_changes_between_members_as_percent_of_their_mean_size": 41.7}, "ωB97M-V against r²SCAN+rVV10": {"on_each_member's_sign": {"agree": 2, "disagree": 0}, "on_each_pair's_order": {"agree": 1, "disagree": 0}, "mean_difference": -0.08, "mean_absolute_difference_as_percent_of_the_mean_size": 47.1, "mean_absolute_difference_in_changes_between_members_as_percent_of_their_mean_size": 16.7}, "RPBE against r²SCAN+rVV10": {"on_each_member's_sign": {"agree": 0, "disagree": 2}, "on_each_pair's_order": {"agree": 0, "disagree": 1}, "mean_difference": 0.745, "mean_absolute_difference_as_percent_of_the_mean_size": 438.2, "mean_absolute_difference_in_changes_between_members_as_percent_of_their_mean_size": 358.3}}}, {"quantity": "the energy for the atom to leave with its ligands, in eV", "methods_and_checks": ["A model of a step in thermal atomic layer etching. Materials and reagents are varied systematically, so this pair needn't be a known or workable etch. Each value is the energy of its equation's right side less the left, so a large positive one is a very unfavourable step. What isn't in square brackets is a gas. Each gas is the one written molecule, though some would condense or form dimers, as those of Al and Ga do strongly. Plane-wave PAW DFT, with no zero-point terms. Learned potentials proposed the structures, r²SCAN+rVV10 converged them, and any other method is a single point on those. RPBE has no dispersion term, so can put a state that dispersion binds, as it does a large adsorbed molecule, far too high. This sort missed our check against the temperatures at which chlorosilanes and TiCl₄ begin to etch fluoride powders, which tests only an order. Over 17 cases, the energy of an atom's whole removal from one flat face in r²SCAN+rVV10 put 28 of 38 like pairs (74%) in the measured order, where the mark was 75% and chance gives 50%. Those cases rest on seven slabs, and no other ligand or sort of surface was tested. With two or more ligands on the atom, one search alone can miss a far lower form. "], "members": [{"member": "1", "note": "[Mg with 1 tfac] → [vacancy] + MgCl(tfac).", "r²SCAN+rVV10": 2.83, "HSE06-D3(BJ)": 2.9, "rev-vdW-DF2": 2.53, "RPBE": 1.07, "ωB97M-V": 2.9}, {"member": "2", "note": "[Mg with 2 tfac] → [vacancy] + Mg(tfac)₂.", "r²SCAN+rVV10": 2.44, "HSE06-D3(BJ)": 2.35, "rev-vdW-DF2": 2.09, "RPBE": -0.11, "ωB97M-V": 2.56}], "agreement": {"margin": 0.03, "all methods but RPBE": {"on_each_member's_sign": {"agree": 2, "disagree": 0}, "on_each_pair's_order": {"agree": 1, "disagree": 0}}, "all methods": {"on_each_member's_sign": {"agree": 1, "disagree": 1}, "on_each_pair's_order": {"agree": 1, "disagree": 0}}, "HSE06-D3(BJ) against r²SCAN+rVV10": {"on_each_member's_sign": {"agree": 2, "disagree": 0}, "on_each_pair's_order": {"agree": 1, "disagree": 0}, "mean_difference": -0.01, "mean_absolute_difference_as_percent_of_the_mean_size": 3.0, "mean_absolute_difference_in_changes_between_members_as_percent_of_their_mean_size": 41.0}, "rev-vdW-DF2 against r²SCAN+rVV10": {"on_each_member's_sign": {"agree": 2, "disagree": 0}, "on_each_pair's_order": {"agree": 1, "disagree": 0}, "mean_difference": -0.325, "mean_absolute_difference_as_percent_of_the_mean_size": 12.3, "mean_absolute_difference_in_changes_between_members_as_percent_of_their_mean_size": 12.8}, "ωB97M-V against r²SCAN+rVV10": {"on_each_member's_sign": {"agree": 2, "disagree": 0}, "on_each_pair's_order": {"agree": 1, "disagree": 0}, "mean_difference": 0.095, "mean_absolute_difference_as_percent_of_the_mean_size": 3.6, "mean_absolute_difference_in_changes_between_members_as_percent_of_their_mean_size": 12.8}, "RPBE against r²SCAN+rVV10": {"on_each_member's_sign": {"agree": 1, "disagree": 1}, "on_each_pair's_order": {"agree": 1, "disagree": 0}, "mean_difference": -2.15, "mean_absolute_difference_as_percent_of_the_mean_size": 81.8, "mean_absolute_difference_in_changes_between_members_as_percent_of_their_mean_size": 202.6}}}, {"quantity": "the energy of the whole removal from this site, in eV", "methods_and_checks": ["A model of a step in thermal atomic layer etching. Materials and reagents are varied systematically, so this pair needn't be a known or workable etch. Each value is the energy of its equation's right side less the left, so a large positive one is a very unfavourable step. What isn't in square brackets is a gas. Each gas is the one written molecule, though some would condense or form dimers, as those of Al and Ga do strongly. Plane-wave PAW DFT, with no zero-point terms. Learned potentials proposed the structures, r²SCAN+rVV10 converged them, and any other method is a single point on those. RPBE has no dispersion term, so can put a state that dispersion binds, as it does a large adsorbed molecule, far too high. This sort missed our check against the temperatures at which chlorosilanes and TiCl₄ begin to etch fluoride powders, which tests only an order. Over 17 cases, the energy of an atom's whole removal from one flat face in r²SCAN+rVV10 put 28 of 38 like pairs (74%) in the measured order, where the mark was 75% and chance gives 50%. Those cases rest on seven slabs, and no other ligand or sort of surface was tested. With two or more ligands on the atom, one search alone can miss a far lower form. "], "members": [{"member": "1", "note": "[surface] + Htfac → [vacancy] + MgCl(tfac) + HCl.", "r²SCAN+rVV10": 2.72, "HSE06-D3(BJ)": 2.85, "rev-vdW-DF2": 2.47, "RPBE": 1.49, "ωB97M-V": 2.7}, {"member": "2", "note": "[surface] + 2 Htfac → [vacancy] + Mg(tfac)₂ + 2 HCl.", "r²SCAN+rVV10": 2.11, "HSE06-D3(BJ)": 2.27, "rev-vdW-DF2": 1.9, "RPBE": 1.03, "ωB97M-V": 2.06}], "agreement": {"margin": 0.03, "all methods but RPBE": {"on_each_member's_sign": {"agree": 2, "disagree": 0}, "on_each_pair's_order": {"agree": 1, "disagree": 0}}, "all methods": {"on_each_member's_sign": {"agree": 2, "disagree": 0}, "on_each_pair's_order": {"agree": 1, "disagree": 0}}, "HSE06-D3(BJ) against r²SCAN+rVV10": {"on_each_member's_sign": {"agree": 2, "disagree": 0}, "on_each_pair's_order": {"agree": 1, "disagree": 0}, "mean_difference": 0.145, "mean_absolute_difference_as_percent_of_the_mean_size": 6.0, "mean_absolute_difference_in_changes_between_members_as_percent_of_their_mean_size": 4.9}, "rev-vdW-DF2 against r²SCAN+rVV10": {"on_each_member's_sign": {"agree": 2, "disagree": 0}, "on_each_pair's_order": {"agree": 1, "disagree": 0}, "mean_difference": -0.23, "mean_absolute_difference_as_percent_of_the_mean_size": 9.5, "mean_absolute_difference_in_changes_between_members_as_percent_of_their_mean_size": 6.6}, "ωB97M-V against r²SCAN+rVV10": {"on_each_member's_sign": {"agree": 2, "disagree": 0}, "on_each_pair's_order": {"agree": 1, "disagree": 0}, "mean_difference": -0.035, "mean_absolute_difference_as_percent_of_the_mean_size": 1.4, "mean_absolute_difference_in_changes_between_members_as_percent_of_their_mean_size": 4.9}, "RPBE against r²SCAN+rVV10": {"on_each_member's_sign": {"agree": 2, "disagree": 0}, "on_each_pair's_order": {"agree": 1, "disagree": 0}, "mean_difference": -1.16, "mean_absolute_difference_as_percent_of_the_mean_size": 47.8, "mean_absolute_difference_in_changes_between_members_as_percent_of_their_mean_size": 24.6}}}, {"quantity": "the energy of the whole removal from the bulk crystal, in eV", "methods_and_checks": ["A model of a step in thermal atomic layer etching. Materials and reagents are varied systematically, so this pair needn't be a known or workable etch. Each value is the energy of its equation's right side less the left, so a large positive one is a very unfavourable step. What isn't in square brackets is a gas. Each gas is the one written molecule, though some would condense or form dimers, as those of Al and Ga do strongly. Plane-wave PAW DFT, with no zero-point terms. Learned potentials proposed the structures, r²SCAN+rVV10 converged them, and any other method is a single point on those. RPBE has no dispersion term, so can put a state that dispersion binds, as it does a large adsorbed molecule, far too high. This sort missed our check against the temperatures at which chlorosilanes and TiCl₄ begin to etch fluoride powders, which tests only an order. Over 17 cases, the energy of an atom's whole removal from one flat face in r²SCAN+rVV10 put 28 of 38 like pairs (74%) in the measured order, where the mark was 75% and chance gives 50%. Those cases rest on seven slabs, and no other ligand or sort of surface was tested. With two or more ligands on the atom, one search alone can miss a far lower form. "], "members": [{"member": "1", "note": "[Mg's share of the crystal] + Htfac → MgCl(tfac) + HCl.", "r²SCAN+rVV10": 2.05, "HSE06-D3(BJ)": 2.15, "rev-vdW-DF2": 1.82, "RPBE": 1.03, "ωB97M-V": 2.01}, {"member": "2", "note": "[Mg's share of the crystal] + 2 Htfac → Mg(tfac)₂ + 2 HCl.", "r²SCAN+rVV10": 1.43, "HSE06-D3(BJ)": 1.57, "rev-vdW-DF2": 1.25, "RPBE": 0.58, "ωB97M-V": 1.37}], "agreement": {"margin": 0.03, "all methods but RPBE": {"on_each_member's_sign": {"agree": 2, "disagree": 0}, "on_each_pair's_order": {"agree": 1, "disagree": 0}}, "all methods": {"on_each_member's_sign": {"agree": 2, "disagree": 0}, "on_each_pair's_order": {"agree": 1, "disagree": 0}}, "HSE06-D3(BJ) against r²SCAN+rVV10": {"on_each_member's_sign": {"agree": 2, "disagree": 0}, "on_each_pair's_order": {"agree": 1, "disagree": 0}, "mean_difference": 0.12, "mean_absolute_difference_as_percent_of_the_mean_size": 6.9, "mean_absolute_difference_in_changes_between_members_as_percent_of_their_mean_size": 6.5}, "rev-vdW-DF2 against r²SCAN+rVV10": {"on_each_member's_sign": {"agree": 2, "disagree": 0}, "on_each_pair's_order": {"agree": 1, "disagree": 0}, "mean_difference": -0.205, "mean_absolute_difference_as_percent_of_the_mean_size": 11.8, "mean_absolute_difference_in_changes_between_members_as_percent_of_their_mean_size": 8.1}, "ωB97M-V against r²SCAN+rVV10": {"on_each_member's_sign": {"agree": 2, "disagree": 0}, "on_each_pair's_order": {"agree": 1, "disagree": 0}, "mean_difference": -0.05, "mean_absolute_difference_as_percent_of_the_mean_size": 2.9, "mean_absolute_difference_in_changes_between_members_as_percent_of_their_mean_size": 3.2}, "RPBE against r²SCAN+rVV10": {"on_each_member's_sign": {"agree": 2, "disagree": 0}, "on_each_pair's_order": {"agree": 1, "disagree": 0}, "mean_difference": -0.935, "mean_absolute_difference_as_percent_of_the_mean_size": 53.7, "mean_absolute_difference_in_changes_between_members_as_percent_of_their_mean_size": 27.4}}}]}